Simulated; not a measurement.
{"formula": "Sc2O2S", "space_group": "Fddd", "property": "elastic stiffness", "method": {"name": "r²SCAN, from the stresses under small strains with the atoms relaxed, at 0 K", "program": "dft", "known_error": "In our tests of r²SCAN on semiconductors and insulators without moments, the bulk modulus was typically 6% from the measured one (167 crystals), and the shear modulus 4%, mostly too high (57)."}, "notes": ["The remaining notes are on the crystal's structure and ground state.", "The gap in r²SCAN is typically 20 to 30% too narrow, by our tests."], "caution": "Some of these results are doubtful; see the notes after them.", "structure": {"origin_choice": 2, "cell": {"a": 6.883, "b": 8.759, "c": 9.205}, "sites": [["Sc", "16f", 0.125, 0.4288, 0.125], ["O", "16g", 0.125, 0.125, 0.489], ["S", "8a", 0.125, 0.125, 0.125]], "relaxed_in": "r²SCAN", "starting_structure": "a calculated one from the Alexandria database"}, "values": {"bulk_modulus_GPa": null, "shear_modulus_GPa": null, "young_modulus_GPa": null, "poisson_ratio": null, "elastically_stable": null, "elastic_constants_GPa": null, "density_g_per_cm3": 3.69}, "ground_state": {"method": "r²SCAN", "program": "dft", "energy_above_hull_meV_per_atom": 79, "magnetic_order": "none"}, "notes_on_the_results": {"notes": ["Two cells with opposite strains lie on average 0.24 meV per atom lower than they would if their stress were linear in the strain, so the stresses give no reliable elastic constants. That happens where the structure is a shallow saddle at 0 K, so that a small strain of either sign tips its atoms off their places.", "A linear fit to the stresses all the same gives, in GPa, C₁₁ = 220, C₁₂ = 124, C₁₃ = 96.9, C₂₂ = 278, C₂₃ = 85.6, C₃₃ = 203, C₄₄ = −59.7, C₅₅ = 49.1, C₆₆ = 40.4 (atoms relaxed under strains of about 1%, x along a and y in the plane of a and b). By those the crystal would be mechanically unstable, but such a fit can't show that it is. These numbers may be far off, and don't count as results.", "The remaining notes are on the crystal's structure and ground state.", "The crystal lies 79 meV per atom above another structure of this formula, a measured one (COD 1537470) in space group P6_3/mmc."]}, "run_times": {"this_property": ["r²SCAN relaxation in a fixed cell for the elastic constants, 7 runs (10 atoms, 192 k-points): from 5 s (1 step) to 23 s (5 steps) on 16 vCPUs (Intel Xeon), summing to 1.7 min."]}}